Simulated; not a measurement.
{"formula": "BaSnSb", "space_group": "P4/nmm", "property": "relaxed structure and formation energy", "method": {"name": "r²SCAN+rVV10", "program": "dft"}, "notes": ["A learned potential took the relaxation's first steps, and DFT finished it. No distortion of lower symmetry was looked for, except any that an order of spins or orbitals brings, so the crystal may be unstable against one.", "The values with spin–orbit coupling rest on a further run, with no atom moved. All the others leave it out.", "The hull is built from a list of measured and predicted phases of these elements, in the same method. Most of those were relaxed by a learned potential and then loosely by DFT, which in a few left the potential's cell as it was.", "The states at the Fermi level are averaged over about 0.1 eV.", "The formation energy is relative to bcc Ba, grey Sn and rhombohedral Sb.", "Our list of phases has no other structure of this formula, so none was compared."], "structure": {"origin_choice": 2, "cell": {"a": 4.872, "c": 9.696}, "sites": [["Ba", "2c", 0.25, 0.25, 0.1906], ["Sn", "2c", 0.25, 0.25, 0.5494], ["Sb", "2c", 0.25, 0.25, 0.8316]], "relaxed_in": "r²SCAN+rVV10", "before_relaxation": {"source": "a guess, made by putting other elements into a structure that a learned potential had relaxed, and scaling its cell", "space_group": "P4/nmm", "origin_choice": 2, "cell": {"a": 4.913, "c": 9.812}, "sites": [["Ba", "2c", 0.25, 0.25, 0.178], ["Sn", "2c", 0.25, 0.25, 0.5544], ["Sb", "2c", 0.25, 0.25, 0.8256]]}}, "values": {"formation_energy_eV_per_atom": -0.736, "energy_above_hull_meV_per_atom": 100, "cohesive_energy_eV_per_atom": 3.56, "band_gap_eV": 0.0, "states_at_fermi_level_per_eV_per_atom": 0.43, "unenhanced_sommerfeld_coefficient_mJ_per_K2_per_mol_of_atoms": 1.01, "density_g_per_cm3": 5.45, "volume_Å3_per_atom": 38.36, "magnetic_order": "none", "formation_energy_with_spin_orbit_eV_per_atom": -0.742, "band_gap_with_spin_orbit_eV": 0.0, "states_at_fermi_level_with_spin_orbit_per_eV_per_atom": 0.43, "dimensions_of_bonding": 3, "is_polar": false, "nearest_neighbours_Å": {"Sn–Sb": 2.74, "Ba–Sb": 3.45}, "neighbours": {"Ba": "5 Sb (4 at 3.45 and 1 at 3.48 Å) and 1 Sn at 3.48 Å", "Sn": "1 Sb at 2.74 Å and 1 Ba at 3.48 Å", "Sb": "1 Sn at 2.74 Å and 5 Ba (4 at 3.45 and 1 at 3.48 Å)"}, "shortest_distances_of_other_pairs_Å": {"Sn–Sn": 3.58}, "lowest_mixture_of_other_formulas": [{"formula": "Ba5Sn2Sb6", "space_group": "Pbam", "share_of_atoms": 0.722, "formation_energy_eV_per_atom": -0.99, "structure_is_by_analogy": true}, {"formula": "BaSn2", "space_group": "P-3m1", "share_of_atoms": 0.167, "formation_energy_eV_per_atom": -0.726, "structure_is_from": "the Materials Project"}, {"formula": "Sn", "share_of_atoms": 0.111}], "energy_above_that_mixture_meV_per_atom": 100}, "notes_on_the_results": {"notes": ["No lower state came from starting with parallel or opposed spins."], "on_the_method": {"known_error": "On compounds with a large volume per atom in our tests, it missed measured formation enthalpies by 0.06 eV per atom and volumes by 1.7% on average. Its competing phases and elements may have used any of our builds. Put on one zero, their energies agreed within 0.13 meV per atom in nine of ten, but about one magnetic run in fifty ended in another state."}}, "run_times": {"relaxation_and_ground_state": ["The learned potential PET-MAD, first guess at the structure, which DFT may not use (6 atoms): 12 s on 4 vCPUs (AMD EPYC).", "r²SCAN+rVV10 single point, 8 runs: from 7 s (6 atoms, 150 k-points, light settings) to 20 s (12 atoms, 72 k-points, spin-polarised, light settings) on 4 vCPUs (AMD EPYC), summing to 99 s.", "r²SCAN+rVV10 single point, 2 runs (12 atoms, 72 k-points, spin-polarised, light settings): 9 to 10 s each on 16 vCPUs (AMD EPYC).", "r²SCAN+rVV10 relaxation, 2 runs (6 atoms): 9 s (192 k-points, 7 steps) and 13 s (384 k-points, 5 steps) on 16 vCPUs (AMD EPYC).", "r²SCAN+rVV10 single point with band energies (6 atoms, 192 k-points, bands at 121 k-points): 7 s on 16 vCPUs (AMD EPYC).", "r²SCAN+rVV10 single point with density of states (6 atoms, 72 k-points, 576-point k-mesh for the density of states): 14 s on 4 vCPUs (AMD EPYC).", "r²SCAN+rVV10+SOC single point with density of states (6 atoms, 72 k-points, 576-point k-mesh for the density of states): 15 s on 16 vCPUs (AMD EPYC).", "Together these used 25 vCPU-minutes."]}}